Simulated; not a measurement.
{"formula": "EuNbO3", "space_group": "Imma", "property": "a calculation that gave no result", "of": {"calculation": "the spins' linear response", "settings": {"transition": "Curie", "functional": "r2SCAN+U"}}, "method": {"name": "the spins' linear response, for the crystal as relaxed in r²SCAN", "program": "dft"}, "notes": ["The remaining notes are on the crystal's structure and ground state.", "r²SCAN puts Eu's filled 4f levels too high, which narrows the gap of a compound of divalent Eu or closes it, and its volume can be 5% too small.", "Without a U, r²SCAN can turn an insulating oxide or halide with moments into a metal.", "r²SCAN can choose the wrong magnetic order in a metal."], "caution": "The crystal's structure or ground state is in some doubt; see the notes after the results.", "structure": {"cell": {"a": 5.668, "b": 7.99, "c": 5.722}, "sites": [["Eu", "4e", 0, 0.25, 0.4931], ["Nb", "4a", 0, 0, 0], ["O", "4e", 0, 0.25, 0.9363], ["O", "8g", 0.25, 0.0339, 0.25]], "relaxed_in": "r²SCAN", "starting_structure": "a measured one from the Crystallography Open Database"}, "ground_state": {"method": "r²SCAN", "program": "dft", "energy_above_hull_meV_per_atom": 22, "magnetic_order": "ferromagnetic", "kind_of_order_is_decided_in_this_method": false}, "notes_on_the_results": {"notes": ["The calculation in r²SCAN+U (U = 5.4 eV on Eu) gave no ordering temperature. The response couldn't be completed, as happens where a moment dies on the finer mesh or the state is unstable, so there are no values.", "The remaining notes are on the crystal's structure and ground state.", "The magnetic order is undecided, since the lowest states are too close to rank with confidence."]}, "run_times": {"this_calculation": ["r²SCAN+U single point (10 atoms, 5×5×5 k-mesh, spin-polarised, light settings): 16 s on 4 vCPUs (AMD EPYC).", "r²SCAN+U single point with exchange couplings, stopped by an error (10 atoms, 9×9×9 k-mesh, spin-polarised): 4.7 min on 16 vCPUs (AMD EPYC).", "Together these used 77 vCPU-minutes."]}}